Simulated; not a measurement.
{"formula": "Ti3Co2Zn", "space_group": "P4/mmm", "property": "relaxed structure and formation energy", "method": {"name": "r²SCAN", "program": "dft", "known_error": "On magnetic metals in our tests, it missed measured formation enthalpies by 0.08 eV per atom and volumes by 2% on average. Its competing phases and elements may have used any of our builds. Put on one zero, their energies agreed within 0.13 meV per atom in nine of ten, but about one magnetic run in fifty ended in another state."}, "notes": ["A learned potential took the relaxation's first steps, and DFT finished it. No distortion of lower symmetry was looked for, except any that an order of spins or orbitals brings, so the crystal may be unstable against one.", "The hull is built from a list of measured and predicted phases of these elements, in the same method. Most of those were relaxed by a learned potential and then loosely by DFT, which in a few left the potential's cell as it was.", "In our tests the cohesive energies of 22 transition metals missed by 0.4 eV per atom on average, and a compound carries its elements' errors in proportion.", "The states at the Fermi level are averaged over about 0.1 eV.", "A label such as Ti1 counts that element's sites, in the structure's order.", "The formation energy is relative to ω-Ti (lower in r²SCAN than its usual form), ferromagnetic fcc Co (lower in r²SCAN than its usual form) and hcp Zn.", "Our list of phases has no other structure of this formula, so none was compared.", "r²SCAN puts the magnetic metals Cr, Fe and Co too low in energy beside many of their compounds, so one that has been made can seem unstable, most of all where that element is among its competing phases. In our tests, the formation energies of CoSb, Co₂P, Zr₂Co, HfCo₂, FeGe, FeSi and Cr₃Si lay about 0.1 to 0.2 eV per atom above measured ones, but those of Pt's alloys with Cr or Fe (CrPt₃, FePt, FePt₃ and Fe₃Pt) lay about as far below.", "r²SCAN can give a metal moments that are too large, or that the real one lacks, and can choose the wrong order."], "structure": {"cell": {"a": 3.001, "c": 9.326}, "sites": [["Ti", "1a", 0, 0, 0], ["Ti", "2g", 0, 0, 0.3197], ["Co", "2h", 0.5, 0.5, 0.1622], ["Zn", "1d", 0.5, 0.5, 0.5]], "relaxed_in": "r²SCAN", "before_relaxation": {"source": "a calculated one from the Alexandria database", "space_group": "P4/mmm", "cell": {"a": 3.019, "c": 9.143}, "sites": [["Ti", "1a", 0, 0, 0], ["Ti", "2g", 0, 0, 0.3153], ["Co", "2h", 0.5, 0.5, 0.1598], ["Zn", "1d", 0.5, 0.5, 0.5]]}}, "values": {"formation_energy_eV_per_atom": -0.334, "energy_above_hull_meV_per_atom": 26, "cohesive_energy_eV_per_atom": 4.5, "band_gap_eV": 0.0, "states_at_fermi_level_per_eV_per_atom": 0.49, "unenhanced_sommerfeld_coefficient_mJ_per_K2_per_mol_of_atoms": 1.14, "density_g_per_cm3": 6.46, "volume_Å3_per_atom": 14.0, "magnetic_order": "antiferromagnetic", "kind_of_order_is_decided_in_this_method": true, "net_moment_μB_per_formula_unit": 0.0, "dimensions_of_bonding": 3, "is_polar": false, "nearest_neighbours_Å": {"Ti–Co": 2.58, "Ti–Zn": 2.71}, "neighbours": {"Ti1": "8 Co at 2.61 Å and 6 Ti (2 at 2.98 and 4 at 3.00 Å)", "Ti2": "4 Co at 2.58 Å, 4 Zn at 2.71 Å and 6 Ti (1 at 2.98, 4 at 3.00 and 1 at 3.36 Å)", "Co": "8 Ti (4 at 2.58 and 4 at 2.61 Å) and 5 Co (4 at 3.00 and 1 at 3.02 Å)", "Zn": "8 Ti at 2.71 Å and 4 Zn at 3.00 Å"}, "shortest_distances_of_other_pairs_Å": {"Co–Zn": 3.15}, "lowest_mixture_of_other_formulas": [{"formula": "TiCo", "space_group": "Pm-3m", "share_of_atoms": 0.667, "formation_energy_eV_per_atom": -0.408, "structure_is_from": "the Materials Project"}, {"formula": "TiZn", "space_group": "P4/mmm", "share_of_atoms": 0.333, "formation_energy_eV_per_atom": -0.263, "structure_is_by_analogy": true}], "energy_above_that_mixture_meV_per_atom": 26}, "run_times": {"relaxation_and_ground_state": ["The learned potential PET-OMat, first guess at the structure, which DFT may not use (6 atoms): 12 s on 4 vCPUs (Intel Xeon).", "r²SCAN single point, 16 runs: from 8 s (6 atoms, 486 k-points, light settings) to 31 s (12 atoms, 294 k-points, spin-polarised, light settings) on 4 vCPUs (AMD EPYC), summing to 4.7 min.", "r²SCAN single point, 6 runs (spin-polarised): from 11 s (12 atoms, 400 k-points, light settings) to 20 s (24 atoms, 192 k-points, light settings) on 16 vCPUs (AMD EPYC), summing to 76 s.", "r²SCAN relaxation, 3 runs (spin-polarised): from 13 s (12 atoms, 242 k-points, 5 steps) to 36 s (24 atoms, 108 k-points, 6 steps) on 16 vCPUs (AMD EPYC), summing to 64 s.", "r²SCAN single point (6 atoms, 486 k-points, spin-polarised, light settings): 29 s on 4 vCPUs (AMD EPYC).", "r²SCAN single point with band energies (12 atoms, 512 k-points, bands at 155 k-points, spin-polarised): 17 s on 16 vCPUs (AMD EPYC).", "Together these used 63 vCPU-minutes."]}}